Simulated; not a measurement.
{"formula": "La4NiO8", "space_group": "Cmmm", "property": "large polarons", "method": {"name": "r²SCAN+U (U = 2.4 eV on Ni), by Fröhlich's model and Feynman's solution of it, from the band masses, the Born charges and the vibrations at Γ", "program": "dft", "known_error": "In our tests on six simple semiconductors and halides, the electrons' coupling lay within 20% of the value that follows from measurements in five (listed by Devreese, arXiv:cond-mat/0004497) and was half of it in CuCl (whose measured phonon we took from memory), and holes, edges of d or f bands and compounds of Pb, Bi or Po weren't tested."}, "notes": ["The remaining notes are on the crystal's structure and ground state.", "In a compound of low-spin Fe, Co or Ni without moments, the gap in r²SCAN+U can be too wide as well as too narrow."], "caution": "Some of these results are doubtful; see the notes after them.", "values": {"electron_frohlich_coupling": null, "electron_polaron_binding_meV": null, "electron_polaron_mass_m_e": null, "hole_frohlich_coupling": null, "hole_polaron_binding_meV": null, "hole_polaron_mass_m_e": null, "mean_longitudinal_polar_phonon_meV": null}, "structure": {"cell": {"a": 5.307, "b": 12.716, "c": 5.315}, "sites": [["La", "4i", 0, 0.3674, 0], ["La", "4j", 0, 0.1336, 0.5], ["Ni", "2a", 0, 0, 0], ["O", "4i", 0, 0.157, 0], ["O", "4j", 0, 0.3123, 0.5], ["O", "8o", 0.2484, 0, 0.2373]], "relaxed_in": "r²SCAN+U (U = 2.4 eV on Ni)", "starting_structure": "a calculated one from the Alexandria database"}, "ground_state": {"method": "r²SCAN+U", "program": "dft", "energy_above_hull_meV_per_atom": 81, "magnetic_order": "none"}, "notes_on_the_results": {"notes": ["A vibration at Γ is imaginary, at 130i cm⁻¹, so the crystal would distort. That vibration's kinetic energy is 73% O and 27% La. The model can't be solved with that vibration. ε∞, which doesn't depend on the vibrations, is 5.76."]}, "run_times": {"this_property": ["r²SCAN+U DFPT Γ-point phonons, permittivity and Born charges with their ground state (13 atoms, 120 k-points, 480-point k-mesh for the field's response in a reduced basis, 800-point k-mesh for the sum of the electric susceptibility): 3.4 min on one H100 GPU.", "r²SCAN+U single point with band energies, 7 runs (13 atoms, 200 k-points): from 15 s (bands at 7 k-points) to 21 s (bands at 56 k-points) on 4 vCPUs (AMD EPYC), summing to 1.9 min.", "r²SCAN+U single point with band energies (13 atoms, 200 k-points, bands at 106 k-points): 11 s on 16 vCPUs (AMD EPYC).", "Together these used 11 vCPU-minutes and 3.4 min of an H100."]}}